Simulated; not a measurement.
{"formula": "Ca2Pt2Cd", "space_group": "Immm", "property": "plasma frequency and Fermi velocity", "method": {"name": "r²SCAN", "program": "The DFT code and BoltzTraP2 26.3.1", "known_error": "In our tests on 28 metals, its plasma frequencies missed the measured ones by 13% in the median and were mostly too high, most of all in the magnets Fe and FeSn, at 1.7 and 2.6 times the measured."}, "notes": ["BoltzTraP2 interpolated the bands from 298 irreducible k-points. The sums over the Fermi surface are at 300 K, without spin–orbit coupling. The plasma frequency is Drude's, unscreened. All electrons are taken to have one mean free path λ, which isn't calculated. Correlations that make electrons heavier are left out."], "structure": {"cell": {"a": 4.442, "b": 5.88, "c": 8.524}, "sites": [["Ca", "4i", 0, 0, 0.2987], ["Pt", "4g", 0, 0.2745, 0], ["Cd", "2b", 0, 0.5, 0.5]], "relaxed_in": "r²SCAN", "starting_structure": "a calculated one from the Materials Project"}, "values": {"plasma_frequency_eV": 4.97, "rms_fermi_velocity_1e5_m_per_s": 7.04, "resistivity_times_mean_free_path_1e-16_ohm_m2": 15.0, "lowest_plasma_frequency_eV": 4.27, "highest_plasma_frequency_eV": 5.47, "resistivity_times_mean_free_path_along_best_axis_1e-16_ohm_m2": 12.0, "resistivity_times_mean_free_path_along_worst_axis_1e-16_ohm_m2": 21.6}, "ground_state": {"method": "r²SCAN", "program": "dft", "energy_above_hull_meV_per_atom": 0, "magnetic_order": "none"}, "notes_on_the_results": {"notes": ["The plasma frequency is 5.47 eV along a, 5.09 along b and 4.27 along c, with a root mean square of 4.97. On their own k-mesh, these sums have 0.42 states per eV and atom at the Fermi level.", "The resistivity times λ is 12.0 × 10⁻¹⁶ Ω m² along a, 14.2 along b and 21.6 along c, with a harmonic mean of 15.0."]}, "run_times": {"this_property": ["r²SCAN single point with band energies, 3 runs (5 atoms, 576 k-points): from 19 s (bands at 298 k-points) to 27 s (bands at 320 k-points) on 4 vCPUs (AMD EPYC), summing to 66 s.", "BoltzTraP2, band interpolation and Boltzmann transport, 2 runs (5 atoms, 4 bands): 9 s (298 irreducible k-points) and 11 s (136 irreducible k-points) on 4 vCPUs (AMD EPYC).", "Together these used 5.7 vCPU-minutes."]}}